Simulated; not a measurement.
{"formula": "Rh2ZrAl", "space_group": "I4/mmm", "property": "plasma frequency and Fermi velocity", "method": {"name": "r²SCAN", "program": "The DFT code and BoltzTraP2 26.3.1", "known_error": "In our tests on 28 metals, its plasma frequencies missed the measured ones by 13% in the median and were mostly too high, most of all in the magnets Fe and FeSn, at 1.7 and 2.6 times the measured."}, "notes": ["BoltzTraP2 interpolated the bands from 716 irreducible k-points. The sums over the Fermi surface are at 300 K, without spin–orbit coupling. The plasma frequency is Drude's, unscreened. All electrons are taken to have one mean free path λ, which isn't calculated. Correlations that make electrons heavier are left out."], "caution": "Some of these results are doubtful; see the notes after them.", "values": {"plasma_frequency_eV": 4.62, "rms_fermi_velocity_1e5_m_per_s": 6.63, "resistivity_times_mean_free_path_1e-16_ohm_m2": 15.6, "lowest_plasma_frequency_eV": 1.84, "highest_plasma_frequency_eV": 7.57, "resistivity_times_mean_free_path_along_best_axis_1e-16_ohm_m2": 6.0, "resistivity_times_mean_free_path_along_worst_axis_1e-16_ohm_m2": 76.7}, "structure": {"cell": {"a": 4.277, "c": 6.81}, "sites": [["Rh", "4d", 0, 0.5, 0.25], ["Zr", "2a", 0, 0, 0], ["Al", "2b", 0, 0, 0.5]], "relaxed_in": "r²SCAN", "starting_structure": "a calculated one from the Open Quantum Materials Database"}, "ground_state": {"method": "r²SCAN", "program": "dft", "energy_above_hull_meV_per_atom": 0, "magnetic_order": "none"}, "notes_on_the_results": {"notes": ["The plasma frequency is 1.84 eV in the ab plane and 7.57 along c, with a root mean square of 4.62. On their own k-mesh, these sums have 0.29 states per eV and atom at the Fermi level.", "The resistivity times λ is 76.7 × 10⁻¹⁶ Ω m² in the ab plane and 6.00 along c, with a harmonic mean of 15.6.", "Its free electrons move almost only along one direction. Such a metal often opens a gap by a Peierls distortion, which needs a larger cell or less symmetry than the relaxation allows.", "The remaining notes are on the crystal's structure and ground state.", "Learned potentials relaxed some other structures of this formula and put them higher, and DFT didn't calculate them, so one may still be lower."]}, "run_times": {"this_property": ["r²SCAN single point with band energies, 5 runs (4 atoms, 9×9×9 k-mesh): from 7 s (bands at 114 k-points) to 11 s (bands at 716 k-points) on 4 vCPUs (AMD EPYC), summing to 47 s.", "BoltzTraP2, band interpolation and Boltzmann transport, 3 runs (4 atoms, 4 bands): from 7 s (114 irreducible k-points) to 8 s (716 irreducible k-points) on 4 vCPUs (AMD EPYC), summing to 22 s.", "Together these used 4.6 vCPU-minutes."]}}